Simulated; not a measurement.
{"formula": "Mg14CuSn", "space_group": "P-6m2", "property": "plasma frequency and Fermi velocity", "method": {"name": "r²SCAN", "program": "The DFT code and BoltzTraP2 26.3.1", "known_error": "In our tests on 28 metals, its plasma frequencies missed the measured ones by 13% in the median and were mostly too high, most of all in the magnets Fe and FeSn, at 1.7 and 2.6 times the measured."}, "notes": ["BoltzTraP2 interpolated the bands from 2366 irreducible k-points. The sums over the Fermi surface are at 300 K, without spin–orbit coupling. The plasma frequency is Drude's, unscreened. All electrons are taken to have one mean free path λ, which isn't calculated. Correlations that make electrons heavier are left out."], "caution": "The crystal's structure or ground state is in some doubt; see the notes after the results.", "structure": {"cell": {"a": 6.266, "c": 10.124}, "sites": [["Mg", "2g", 0, 0, 0.2511], ["Mg", "3j", 0.8353, 0.1647, 0], ["Mg", "3k", 0.8329, 0.1671, 0.5], ["Mg", "6n", 0.4975, 0.5025, 0.2395], ["Cu", "1c", "1/3", "2/3", 0], ["Sn", "1d", "1/3", "2/3", 0.5]], "relaxed_in": "r²SCAN", "starting_structure": "a calculated one from the Alexandria database"}, "values": {"plasma_frequency_eV": 5.18, "rms_fermi_velocity_1e5_m_per_s": 7.58, "resistivity_times_mean_free_path_1e-16_ohm_m2": 14.7, "lowest_plasma_frequency_eV": 5.04, "highest_plasma_frequency_eV": 5.44, "resistivity_times_mean_free_path_along_best_axis_1e-16_ohm_m2": 13.7, "resistivity_times_mean_free_path_along_worst_axis_1e-16_ohm_m2": 15.3}, "ground_state": {"method": "r²SCAN", "program": "dft", "energy_above_hull_meV_per_atom": 69, "magnetic_order": "none"}, "notes_on_the_results": {"notes": ["The plasma frequency is 5.04 eV in the ab plane and 5.44 along c, with a root mean square of 5.18. On their own k-mesh, these sums have 0.38 states per eV and atom at the Fermi level.", "The resistivity times λ is 15.3 × 10⁻¹⁶ Ω m² in the ab plane and 13.7 along c, with a harmonic mean of 14.7.", "The remaining notes are on the crystal's structure and ground state.", "Learned potentials relaxed some other structures of this formula and put them higher, and DFT didn't calculate them, so one may still be lower."]}, "run_times": {"this_property": ["r²SCAN single point with band energies, 12 runs (16 atoms, 196 k-points): from 7 s (bands at 30 k-points) to 87 s (bands at 1,183 k-points) on 16 vCPUs (AMD EPYC), summing to 9.4 min.", "BoltzTraP2, band interpolation and Boltzmann transport, 6 runs (16 atoms): from 7 s (10 bands, 30 irreducible k-points) to 52 s (11 bands, 2,366 irreducible k-points) on 4 vCPUs (Intel Xeon), summing to 1.7 min.", "Together these used 2.6 vCPU-hours."]}}